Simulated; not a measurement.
{"property": "adsorption energy", "adsorbate": "SiH3Cl", "adsorbate_name": "chlorosilane", "adsorbate_formula": "H3ClSi", "surface": "α-cristobalite SiO₂(101) with 4.9 single silanols per nm²", "series": ["Adsorption of the chlorosilanes on α-cristobalite SiO₂(101) with 4.9 single silanols per nm², changing the number of Cl", "Adsorption of SiH3Cl on hydroxylated crystalline oxides, changing the oxide", "Adsorption of SiH3Cl on hydroxylated SiO₂, changing its form and face", "Adsorption of SiH3Cl on the metals, nitrides and oxides that meet in selective deposition, changing the surface"], "definition": "The energy of the slab with one adsorbate, less those of the relaxed clean slab and the free adsorbate, so that a negative one means binding. It has no zero-point, thermal or spin–orbit term.", "method": "Plane-wave PAW DFT, with a dipole correction and Gaussian smearing of 0.01 eV, extrapolated to none. r²SCAN+rVV10 relaxed the slabs at a cutoff of 570 eV with the Γ point. rev-vdW-DF2, RPBE-D3, HSE06-D3 and ωB97M-V are self-consistent single points on those structures, at 510 eV (570 for ωB97M-V). D3 is the dftd3 library's, with zero damping for RPBE and Becke–Johnson damping for HSE06. The free adsorbate is in a box, at Γ. The DFT code's cutoffs are the middle of a smooth edge, and its single points have its search for lower electronic states. The slab's runs have no spin, and that with the adsorbate was tested for a magnetic state.", "slab": "The slab was cut from the bulk crystal, with two sheets of tetrahedra. Its lowest layers are held at the bulk's places, and their cut bonds are capped with H. Its top was annealed with the learned potential PET-MAD-S 1.6, and r²SCAN+rVV10 then chose among several forms. Its cell has 64 O, 32 Si and 16 H, and one adsorbate on one side, which is 0.61 per nm².", "search": "The learned potential PET-MAD with D3 proposed poses from 80 starts and 48 further moves. DFT took a few steps in 10 trials, and went on to relax 4. The search was for the whole molecule, and didn't look for its reactions, whose products may lie much lower. Starts were put in contact, so a barrier may lie between the gas and a structure here.", "known_errors": "Against 14 measured energies of small molecules on hydroxylated silica, r²SCAN+rVV10 failed our check. It missed them by 0.51 eV on average (95% of their mean), mostly binding too strongly, and changes between like cases by 0.30 eV (326%). The other methods' errors in the energies were 83% in rev-vdW-DF2, 78% in RPBE-D3, 101% in HSE06-D3 and 93% in ωB97M-V. All but one of those cases set a powder against the best site of a small patch of glass, which has deep hollows and strained Si. They leave out additions across a Si–O bond, by a rule made after the first results. On quartz, the one crystal, r²SCAN+rVV10's error was 5%. None of those adsorbates had Cl or Si. In 76 adsorptions of molecules on silicon and, less often, its oxide and nitride, mostly weak ones, the mean differences from our values corrected to CCSD(T) were 8% (0.05 eV) for r²SCAN+rVV10, 10% for rev-vdW-DF2, 12% for ωB97M-V, 15% for RPBE-D3 and 17% for HSE06-D3. In 70 random cases, two searches that were at least as thorough as this one differed by over 0.05 eV in five (by up to 1.2 eV, or about 50%), and in a sixth only one of them found a minimum with the molecule whole. So a lower structure is missed in a few per cent or more. In 25 cases, 1.3 to 2 times the area moved the energy by 0.02 eV on average (1%), and 0.19 at most. In 27 cases on nine crystalline faces, a slab half as thick again moved it by 0.01 eV on average (1%) and 0.08 at most, but on rutile TiO₂(110) the thickness moved it by up to 0.3 eV (12%).", "adsorption_energy_eV": {"r²SCAN+rVV10": -0.38, "rev-vdW-DF2": -0.34, "RPBE-D3": -0.31, "HSE06-D3": -0.46, "ωB97M-V": -0.41}, "agreement": "The 5 functionals agree on the sign. They span 0.15 eV, or 39% of r²SCAN+rVV10's value.", "in_r²SCAN+rVV10": {"geometry": {"about": "A bond here is a distance within 0.4 Å of the sum of two covalent radii, or 0.3 Å with H.", "binding": "No atom of it is within bonding distance of the surface. It accepts 1 hydrogen bond.", "hydrogen_bonds_ang": [{"surface O–H···Cl": 2.34}], "height_of_its_lowest_Si_over_the_outermost_O_ang": 1.38, "its_most_changed_bonds_free_and_adsorbed_ang": {"Si–Cl": [[2.053, 2.087]], "Si–H": [[1.477, 1.471], [1.477, 1.473], [1.477, 1.476]]}, "largest_move_in_the_slab_but_for_H_ang": {"O": 0.18}, "shortest_distance_to_its_periodic_images_ang": 10.37}, "parts_of_the_energy_eV": {"straining_the_slab": 0.08, "straining_the_adsorbate": 0.02, "joining_the_two_in_those_shapes": -0.48}, "rVV10's_term_within_the_whole_eV": -0.16, "bader_charges_e": {"net_on_the_adsorbate's_atoms": 0.02, "at_its_closest_bonds_before_and_after": {"surface H (which had bonds to 1 O)": [0.62, 0.63], "adsorbate Cl (which had bonds to 1 Si)": [-0.79, -0.79]}}, "dipole_of_the_free_adsorbate_debye": 1.23, "shift_of_the_vacuum_level_on_adsorption_eV": -0.06, "vibrations": {"about": "Harmonic and unscaled. The slab is fixed. Modes against the surface are rough, and those under 100 cm⁻¹ aren't listed.", "free_per_cm": [2257, 2256, 2244, 952, 952, 946, 660, 660, 545], "adsorbed_per_cm": [2299, 2276, 2256, 946, 935, 924, 718, 682, 502, 177, 117], "change_of_zero_point_energy_on_adsorption_eV": 0.04}, "other_relaxed_structures": [{"binding": "No atom of it is within bonding distance of the surface. It accepts 1 hydrogen bond.", "energy_from_the_same_zero_eV": -0.35}], "structure": {"about": "In Å, from the slab's nearest atom, with z along the outward normal.", "cell_ang": [[12.857, 0.0, 0.0], [-2.052, 12.692, 0.0], [0.0, 0.0, 25.0]], "adsorbate": ["Si 3.16 1.33 0.68", "H 3.63 0.44 -0.39", "H 2.57 2.59 0.19", "H 4.20 1.58 1.70", "Cl 1.63 0.29 1.65"], "nearest_atoms_of_the_slab": ["H 0.00 0.00 0.00", "O 4.63 -1.51 -2.05", "O 3.41 1.85 -2.78", "O 5.16 2.79 -1.00", "O 0.90 1.72 -2.04", "Si 4.96 2.21 -2.51", "O 5.79 0.84 -2.67", "O 2.08 4.04 -2.66", "Si 1.94 2.48 -3.02", "H 6.08 2.81 -0.69", "O -0.71 0.10 -0.65", "O 2.04 -1.59 -2.49", "Si 3.33 -2.48 -2.13", "Si 5.67 -0.74 -3.02", "H 2.35 6.03 -0.71", "O 2.99 -3.19 -0.71", "O 1.45 6.07 -1.05"]}}, "orbital_levels_from_the_vacuum_eV": {"about": "A thin slab's edges differ from a thick crystal's, and may be those of either face. An empty level within 1.2 eV of the vacuum is left out.", "r²SCAN+rVV10": {"clean_slab_over_the_whole_zone": {"highest_filled": -8.31, "lowest_empty": -1.59}, "free_adsorbate": {"highest_filled": -8.0}, "with_the_adsorbate_on_the_mesh": {"highest_filled": -8.1, "lowest_empty": -1.52, "shares_of_those_on_the_adsorbate": [0.55, 0.05]}}, "HSE06": {"clean_slab_over_the_whole_zone": {"highest_filled": -9.17, "lowest_empty": -1.4}, "free_adsorbate": {"highest_filled": -8.64}, "with_the_adsorbate_on_the_mesh": {"highest_filled": -8.75, "lowest_empty": -1.35, "shares_of_those_on_the_adsorbate": [0.94, 0.08]}}}, "runs_below": "They are those on the slab with its adsorbate, and any that ran out of memory. The references' had like inputs, and are left out with their warnings. The first steps were stopped after six on purpose, which the DFT code can call a failure.", "run_times": ["search for poses with the learned potential PET-MAD-S 1.6.0 and D3 (117 atoms): 1,338 s on 16 vCPUs (AMD EPYC).", "r²SCAN+rVV10 first steps from several poses in the DFT code, 3 runs (117 atoms): 180 to 246 s each on 8 vCPUs (AMD EPYC).", "r²SCAN+rVV10 relaxation, 4 runs (117 atoms): 45 to 179 s each on 8 vCPUs (AMD EPYC).", "r²SCAN+rVV10 forces at displaced structures, for vibrations, in the DFT code (117 atoms): 930 s on 8 vCPUs (AMD EPYC).", "r²SCAN+rVV10 single point, 2 runs (117 atoms): 103 to 169 s each on 8 vCPUs (AMD EPYC).", "rev-vdW-DF2 and RPBE single points (117 atoms): 43 s on 8 vCPUs (AMD EPYC).", "HSE06 single point (117 atoms): 12 s on one H200.", "ωB97M-V single point (117 atoms): 16 s on one H200."]}